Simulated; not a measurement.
{"formula": "BaFe2Nb4O14", "space_group": "P-1", "property": "band gap", "method": {"name": "HSE06, without phonons or spin–orbit coupling", "program": "dft", "known_error": "In our tests on 44 magnetic insulators of 3d metals, HSE06 missed the measured gap, mostly an edge of absorption, by 0.7 eV on average, and was usually too wide."}, "notes": ["Whether the gap is direct is judged in the zone of the magnetic cell, which is twice as large as the crystal's primitive cell and folds its bands.", "Excitations within a partly filled d shell can absorb light far below this gap.", "The remaining notes are on the crystal's structure and ground state.", "r²SCAN+U can choose the wrong magnetic order, or give one to a crystal that really has none."], "structure": {"cell": {"a": 6.525, "b": 6.722, "c": 8.925, "alpha": 109.93, "beta": 99.2, "gamma": 98.13}, "sites": [["Ba", "1a", 0, 0, 0], ["Fe", "2i", 0.299, 0.6296, 0.7832], ["Nb", "2i", 0.2975, 0.5001, 0.3573], ["Nb", "2i", 0.4664, 0.1621, 0.7992], ["O", "2i", 0.0135, 0.426, 0.2684], ["O", "2i", 0.281, 0.9028, 0.7413], ["O", "2i", 0.3089, 0.367, 0.8428], ["O", "2i", 0.3316, 0.4614, 0.5575], ["O", "2i", 0.3266, 0.7986, 0.0197], ["O", "2i", 0.3701, 0.2891, 0.1903], ["O", "2i", 0.3814, 0.786, 0.3554]], "relaxed_in": "r²SCAN+U (U = 2.5 eV on Fe)", "starting_structure": "a calculated one from the Materials Project"}, "values": {"band_gap_eV": 4.0, "gap_type": "indirect, but nearly direct", "least_direct_gap_eV": 4.02, "sizes_of_the_largest_moments_within_atomic_spheres_μB": {"Fe": 4.05}}, "ground_state": {"method": "r²SCAN+U", "program": "dft", "energy_above_hull_meV_per_atom": 147, "band_gap_eV": 2.97, "magnetic_order": "antiferromagnetic"}, "run_times": {"this_property": ["HSE06 single point with band energies (42 atoms, 12 k-points, bands at 8 k-points, spin-polarised): 77 s on 32 vCPUs (AMD EPYC)."]}}